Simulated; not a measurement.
{"step": "BH2N(CH3)2* → N(CH3)2* + BH2*", "face": "Mo(321)", "about": "Part of a network of reactions for the thermal atomic layer deposition of Mo on itself. The slab was cut from the crystal at rev-vdW-DF2's lattice (a = 3.149 Å), and is 8.2 Å thick, with its lowest 45% of atoms held. It has narrow (110) terraces, between close-packed steps. In rev-vdW-DF2's tests of this slab with Cl, CO and an adatom, a finer k-mesh than the energies' moved an energy of adsorption by up to 0.02 eV (0.9%), a wider cell (where the site was the same) by 0.010 eV (0.5%), and more held layers by 0.007 eV (0.4%), where the percentages are of those energies' mean size.", "method": "Plane-wave PAW DFT in our DFT code. rev-vdW-DF2 made the structures and vibrations, from starts that learned potentials proposed, and r²SCAN+rVV10, optB88-vdW and RPBE are single points on those structures. optB88-vdW is close kin to rev-vdW-DF2, so their agreement shows little, and RPBE has no dispersion, so it binds large fragments too weakly. A star marks what is adsorbed. Each fragment is alone in its cell on a clean face, where a film that grows is crowded and rough. Energies are electronic, with no zero-point energy unless they say so. The slab is Mo66, with its lowest 30 atoms held, in a cell of 1.11 nm² by 25 Å, with a dipole correction. Its k-mesh is 2×2 shifted for structures and 3×3 for energies, which are extrapolated from a Gaussian smearing of 0.2 eV. Each energy had a search for lower electronic states. rev-vdW-DF2's also tested for a magnet, and the other methods have spin only where it found one. Wavenumbers are with the slab held still, so by the reduced mass the stretch of a bond to one of its atoms is too low, by up to about half where that atom is much the lighter. Reactants and products are each at their lowest found, and apart, from runs that aren't among those timed here. Free molecules and solids were relaxed in rev-vdW-DF2 too, in cells and meshes of their own, and each method has one cutoff for them and the slab. Atoms count as bonded within 1.22 times the sum of their covalent radii plus 0.1 Å, and hollows of different stacking aren't told apart.", "search": "The learned potential PET-MAD began 18 scans and 40 guesses with the bonds half made, and refined the lowest, which it also tried at 24 other places. Another learned potential climbed from 32 copies of the lowest tops. DFT tried 4 of the lowest paths, and a lower one may exist. Moves between sites and conformers are taken to be faster than the step. One calculator jumped between all these structures, which is the likely cause of any warning on its trajectory's energy.", "known_errors": ["Against 15 barriers of small molecules on Ru, Rh, Ir and NiAl, derived from measurements (three are those of functionals that match molecular beams, one of them RPBE), the mean absolute error was 0.41 eV (46% of the mean size) in rev-vdW-DF2, 0.50 (55%) in r²SCAN+rVV10, 0.35 (39%) in optB88-vdW and 0.16 (18%) in RPBE. On average rev-vdW-DF2 put the 7 from the gas 0.56 eV (77%) too low, the 5 splittings on the surface 0.29 eV (31%) too low and the 3 recombinations 0.28 eV (22%) too high. In rev-vdW-DF2, 29 differences between them of over 0.2 eV (0.87 on average) were 58% off, and 86% had the right sign. So rev-vdW-DF2 missed our pass mark (0.2 eV and 25%, with differences under 50% off and 85% right in sign). RPBE met it. Trends between faces are barely tested. No measured case had a halogen, a precursor or a large ligand, or was on Mo or a silicide.", "A random 162 steps were searched again on PET-MAD alone, about three times as hard and from another seed. In rev-vdW-DF2 its top was over 0.1 eV lower (about 14% of a typical barrier) in 24, and that much higher in 11. Only 10 of the lower ones were converged saddles that lead to the products, and those were at most 0.5 eV lower.", "As a test of the program alone, VASP made r²SCAN+rVV10 single points on the same structures for 1099 steps of smaller fragments without spin. Its barriers differed from our DFT code's by a mean 0.004 eV (0.6% of their mean size), and by at most 0.03."], "outcome": "The top is a saddle that was converged on DFT's forces, with a negative curvature along its mode. DFT relaxations from its two sides gave the structures before and after it. Those could stop at 0.05 eV/Å, so either may be a shelf and no true minimum.", "top_above_the_reactants_eV": {"rev-vdW-DF2": 0.92, "r²SCAN+rVV10": 0.94, "optB88-vdW": 0.91, "RPBE": 0.83, "range": "0.11 eV, 12% of their mean size (0.03 eV without RPBE)"}, "top_above_the_free_molecule_eV": {"rev-vdW-DF2": -1.43, "r²SCAN+rVV10": -1.72, "optB88-vdW": -1.33, "RPBE": -0.5, "range": "1.22 eV, 98% of their mean size (0.39 eV without RPBE)", "signs": "agree"}, "reaction_energy_eV": {"rev-vdW-DF2": -0.59, "r²SCAN+rVV10": -0.68, "optB88-vdW": -0.55, "RPBE": -0.61, "range": "0.13 eV, 21% of their mean size (0.13 eV without RPBE)", "signs": "agree"}, "rates": {"about": "By transition-state theory, at kT/h over the highest in free energy of the top and the two sides, with no tunnelling, diffusion or count of equivalent paths. Where two fragments meet, a constant is per site, and is to be multiplied by both coverages. The adsorbate's atoms vibrate harmonically on a rigid slab, with imaginary modes and those under 50 cm⁻¹ raised to that, which understates the entropy of what is loosely bound.", "°C": [200, 300, 400], "forward": {"rev-vdW-DF2_zero_point_change_to_the_top_eV": -0.11, "rev-vdW-DF2_prefactor_over_the_top_at_300_°C_per_s": "2.3e+13", "log10_rate_constant_per_s": {"rev-vdW-DF2": [4.6, 6.2, 7.4], "r²SCAN+rVV10": [4.4, 6.1, 7.2], "optB88-vdW": [4.7, 6.3, 7.4], "RPBE": [5.5, 7.0, 8.0], "range": [1.1, 0.9, 0.8], "range_without_RPBE": [0.3, 0.2, 0.2]}}, "backward": {"rev-vdW-DF2_zero_point_change_to_the_top_eV": 0.0, "rev-vdW-DF2_prefactor_over_the_top_at_300_°C_per_s": "5.8e+12", "log10_rate_constant_per_s": {"rev-vdW-DF2": [-3.4, -0.5, 1.5], "r²SCAN+rVV10": [-4.5, -1.5, 0.7], "optB88-vdW": [-2.9, -0.1, 1.8], "RPBE": [-2.6, 0.1, 2.0], "range": [1.9, 1.6, 1.3], "range_without_RPBE": [1.6, 1.4, 1.1]}}, "from_the_gas": {"about": "Of an ideal gas that is trapped at every collision, and then either leaves or takes this step, on 15 sites a nm².", "collisions_per_site_and_s_at_10_Pa": [11000.0, 9700.0, 9000.0], "log10_chance_per_collision": {"rev-vdW-DF2": [0.0, 0.0, 0.0], "r²SCAN+rVV10": [0.0, 0.0, 0.0], "optB88-vdW": [0.0, 0.0, 0.0], "RPBE": [0.0, -0.1, -0.3], "range": [0.0, 0.1, 0.3], "range_without_RPBE": [0.0, 0.0, 0.0]}}}, "in_rev-vdW-DF2": {"apart": {"BH2N(CH3)2*": "B to 3 Mo; H to 1 Mo (×2); N to 1 Mo", "BH2*": "B to 4 Mo; H to 1 Mo (×2)", "N(CH3)2*": "N to 2 Mo"}, "along_the_path": {"before": {"eV_against_the_top_on_the_structures_mesh": -0.85, "parting_B1–N4_Å": 1.52, "bonded": "B to 3 Mo; H to 1 Mo (×2); N to 1 Mo"}, "top": {"eV_against_the_top_on_the_structures_mesh": 0.0, "parting_B1–N4_Å": 2.25, "bonded": "B to 3 Mo; H to 1 Mo; N to 1 Mo"}, "after": {"eV_against_the_top_on_the_structures_mesh": -1.08, "parting_B1–N4_Å": 3.71, "bonded": "B to 4 Mo; H to 1 Mo (×2); N to 2 Mo"}}, "at_the_top": {"bonds_to_the_slab_Å": {"B1–Mo(s)": [2.23, 2.23, 2.4], "H3–Mo(s)": [2.1], "N4–Mo(s)": [2.02]}, "own_bonds_Å": {"B1–H2": 1.24, "B1–H3": 1.25, "N4–C5": 1.46, "N4–C9": 1.46}, "bader_charge_e": -0.84, "bader_charges_e": {"B1": 0.61, "N4": -1.05, "C5": 0.33, "C9": 0.31}, "work_function_eV": {"clean": 4.45, "with_it": 3.91}, "d_band_centre_of_the_bonded_atoms_when_clean_eV": -0.17, "largest_move_of_a_slab_atom_Å": 0.17, "wavenumbers_cm-1": "307i 75 99 109 207 219 240 269 330 350 440 491 549 663 713 902 1015 1026 1052 1098 1133 1210 1377 1397 1409 1423 1426 1440 2139 2282 2877 2883 2925 2944 2973 2997", "structure_Å": "B1 0.00 0.00 1.21; H2 -1.07 -0.56 1.49; H3 1.01 -0.22 1.91; N4 -0.49 2.00 2.12; C5 -1.69 1.78 2.91; H6 -2.06 2.73 3.33; H7 -2.48 1.35 2.28; H8 -1.49 1.09 3.75; C9 0.64 2.43 2.95; H10 0.88 1.67 3.72; H11 1.53 2.60 2.33; H12 0.39 3.38 3.46; Mo(s) -1.12 -0.33 -0.69; Mo(s) -0.17 2.14 0.13; Mo(s) 1.90 0.13 0.04"}}, "notes": ["No barrier was sought between the gas and its adsorbed state."], "run_times": ["a search for a fragment's poses with the learned potential PET-MAD (78 atoms): 606 s on 16 vCPUs (Intel Xeon).", "a search for a step's saddles with the learned potential PET-MAD (78 atoms): 618 s on 16 vCPUs (AMD EPYC).", "rev-vdW-DF2 search for a saddle and its ends in our DFT code, with the learned potential PET-MAD choosing the steps, 2 runs (78 atoms): 597 to 949 s each on 16 vCPUs (AMD EPYC, Intel Xeon).", "rev-vdW-DF2 relaxation of a slab in our DFT code (66 atoms): 29 s on 16 vCPUs (AMD EPYC).", "rev-vdW-DF2 single point on a slab in our DFT code, with a search for lower electronic states, 3 runs (66 to 78 atoms): 16 to 998 s each on 16 vCPUs (AMD EPYC, Intel Xeon).", "r²SCAN+rVV10 single point on a slab in our DFT code, with a search for lower electronic states, 2 runs (66 to 78 atoms): 117 to 147 s each on 16 vCPUs (AMD EPYC).", "optB88-vdW single point on a slab in our DFT code, with a search for lower electronic states, 2 runs (66 to 78 atoms): 36 to 199 s each on 16 vCPUs (AMD EPYC, Intel Xeon).", "RPBE single point on a slab in our DFT code, with a search for lower electronic states, 2 runs (66 to 78 atoms): 34 to 40 s each on 16 vCPUs (AMD EPYC).", "searches for saddles and their ends with a learned potential, and not DFT (78 atoms): 36 s on one shared H100.", "rev-vdW-DF2 force constants of an adsorbate by finite differences in our DFT code, 2 runs (78 atoms): 603 to 861 s each on 16 vCPUs (AMD EPYC, Intel Xeon)."]}